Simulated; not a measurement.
{"formula": "CeYBr5", "space_group": "P2_1/m", "property": "effective masses", "method": {"name": "r²SCAN+rVV10 without spin–orbit coupling or phonons, as the bare bands' conductivity masses, averaged over each edge's carriers at 300 K", "program": "The DFT code and BoltzTraP2 26.3.1"}, "notes": ["A carrier's mass is the harmonic mean over directions.", "The distance to the next band is the least at one k-point, among the states within 0.1 eV of the edge.", "A density-of-states mass is that of one band with both spins which would hold as many carriers.", "The moments are held in their order, which a real crystal may have lost at 300 K. Another order, even of nearly the same energy, can halve or double a heavy mass.", "Values are capped at 50 mₑ. A heavier mass is only rough, and the interpolation's noise can make it far too light.", "Coordinates of k are in the reciprocal axes of the conventional cell.", "The remaining notes are on the crystal's structure and ground state.", "r²SCAN leaves the 4f electron of trivalent Ce at the Fermi level, which can make an insulator a metal. A partly filled 4f shell has several states in r²SCAN, and a calculation can end in one that is up to 0.1 eV per atom above the lowest.", "Beside the open 4f shell of trivalent Ce, Eu or Yb, the gap in r²SCAN+rVV10 usually opens at the 4f levels, and was 4 to 8 times too narrow in our tests on five oxides.", "r²SCAN+rVV10 can choose the wrong magnetic order, or give one to a crystal that really has none."], "caution": "Some of these results are doubtful; see the notes after them.", "structure": {"cell": {"a": 7.733, "b": 4.109, "c": 13.222, "beta": 88.99}, "sites": [["Ce", "2e", 0.0684, 0.25, 0.164], ["Y", "2e", 0.5789, 0.25, 0.655], ["Br", "2e", 0.1624, 0.25, 0.9314], ["Br", "2e", 0.3137, 0.25, 0.4883], ["Br", "2e", 0.6584, 0.25, 0.2809], ["Br", "2e", 0.644, 0.25, 0.8694], ["Br", "2e", 0.9505, 0.25, 0.6676]], "relaxed_in": "r²SCAN+rVV10", "starting_structure": "a calculated one from the Alexandria database"}, "values": {"electron_mass_mₑ": 11, "electron_masses_by_direction_mₑ": {"along b": 4.1, "at 22° from a": "over 50", "at 7° from [10−1]": "over 50"}, "electron_density_of_states_mass_mₑ": 8.4, "effective_density_of_conduction_states_at_300_K_per_cm3": 6.2e+20, "conduction_bottom_at": "zone-boundary point k = (0, 0, 0.5)", "distance_to_the_next_conduction_band_of_its_spin_eV": 0.01, "distance_to_the_conduction_bottom_of_the_other_spin_eV": 0.15, "hole_mass_mₑ": 5.3, "hole_masses_by_direction_mₑ": {"at 7° from a": 3.8, "along b": 4.2, "at 7° from the normal to the ab plane": 15}, "hole_density_of_states_mass_mₑ": 5.3, "effective_density_of_valence_states_at_300_K_per_cm3": 3.1e+20, "valence_top_at": "zone-boundary point k = (0.5, 0, 0.5)", "distance_to_the_next_valence_band_of_its_spin_eV": 0.0, "distance_to_the_valence_top_of_the_other_spin_eV": "over 3"}, "ground_state": {"method": "r²SCAN+rVV10", "program": "dft", "energy_above_hull_meV_per_atom": 0, "magnetic_order": "ferromagnetic", "kind_of_order_is_decided_in_this_method": false}, "notes_on_the_results": {"notes": ["The conduction band comes within 0.02 eV of its bottom at the zone-boundary point k = (0.5, 0, 0.5) too.", "Electrons, whose edge lies at the zone-boundary point k = (0, 0, 0.5): 4.12 mₑ along b, 64 at 22° from a and 120 at 7° from [10−1], with a harmonic mean of 11.2. Their band comes within 0.02 eV of that edge at the zone-boundary point k = (0.5, 0, 0.5), where the gap counts as direct. Their density-of-states mass, that of one band with both spins which would hold as many carriers as all their valleys do, is 8.44 mₑ. At the edge's own wavevector, the next band of its spin lies 0.02 eV higher. Among the states within 0.1 eV of the edge, that vertical distance falls to about 0.01 eV. The other spin's edge lies about 0.15 eV higher.", "Holes, whose edge lies at the zone-boundary point k = (0.5, 0, 0.5): 3.79 mₑ at 7° from a, 4.22 along b and 14.8 at 7° from the normal to the ab plane, with a harmonic mean of 5.28. Their density-of-states mass, that of one band with both spins which would hold as many carriers as all their valleys do, is 5.34 mₑ. At the edge's own wavevector, the next band of its spin lies 0.12 eV lower. Among the states within 0.1 eV of the edge, that vertical distance falls to zero. The other spin's edge lies about 3.08 eV lower.", "HSE06 puts the conduction bottom at Γ, so the electrons' masses may differ from these.", "HSE06 puts the valence top near k = (0.02, 0.3, −0.38), so the holes' masses may differ from these.", "The gap of these bands, 0.33 eV, is well under HSE06's, 0.70, so their edges may be other states than the real ones, or have other shapes.", "The conduction band may be cerium's 4f, which r²SCAN misplaces.", "The remaining notes are on the crystal's structure and ground state.", "The crystal's strongest bonds, judged by their lengths, formed layers before its relaxation, and now form a three-dimensional network.", "The magnetic order is undecided, since the lowest states are too close to rank with confidence.", "A distortion to a lower symmetry shifts atoms by up to 0.02 Å, which is averaged out in the structure that is given."], "on_the_method": {"known_error": "We have no test on magnets or on bands as narrow as its electrons' and holes', whose masses depend strongly on the functional, and whose real carriers often hop as small polarons."}}, "run_times": {"this_property": ["r²SCAN+rVV10 single point with band energies, 6 runs (14 atoms, 100 k-points, spin-polarised): from 26 s (bands at 1 k-point) to 78 s (bands at 266 k-points) on 16 vCPUs (Intel Xeon), summing to 5.8 min.", "BoltzTraP2, band interpolation and Boltzmann transport (14 atoms, 12 bands, 587 irreducible k-points): 8 s on 4 vCPUs (Intel Xeon).", "Together these used 93 vCPU-minutes."]}}